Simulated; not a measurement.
{"formula": "Ba2ScCl7", "space_group": "P2_1/c", "property": "electric field gradients and quadrupole couplings", "method": {"name": "r²SCAN+rVV10", "program": "dft", "known_error": "In our tests on 74 crystals, 83 quadrupole couplings of various elements lay typically 10% from the measured ones, and within 25% four times in five, though small ones can be far off."}, "notes": ["The gradients are for atoms at rest. Vzz is the tensor's principal value of largest size. A coupling is the size of eQVzz/h, for the isotope's tabulated quadrupole moment Q (Stone, IAEA, INDC(NDS)-0833, 2021). A site's number counts its element's sites in the structure's order.", "The remaining notes are on the crystal's structure and ground state.", "The gap of a halide in r²SCAN+rVV10 is typically 25 to 35% too narrow, by our tests."], "caution": "Some of these results are doubtful; see the notes after them.", "structure": {"cell": {"a": 6.865, "b": 13.419, "c": 11.985, "beta": 95.67}, "sites": [["Ba", "4e", 0.2381, 0.1621, 0.0093], ["Ba", "4e", 0.2394, 0.5748, 0.1319], ["Sc", "4e", 0.2971, 0.6313, 0.7041], ["Cl", "4e", 0.0291, 0.7438, 0.7357], ["Cl", "4e", 0.0397, 0.5002, 0.6545], ["Cl", "4e", 0.1275, 0.1237, 0.5224], ["Cl", "4e", 0.2721, 0.6949, 0.5077], ["Cl", "4e", 0.3753, 0.563, 0.8901], ["Cl", "4e", 0.4574, 0.0098, 0.8585], ["Cl", "4e", 0.4527, 0.2335, 0.2586]], "relaxed_in": "r²SCAN+rVV10", "starting_structure": "a calculated one from the Materials Project"}, "values": {"sites": {"Ba1": {"Vzz_1e21_V_per_m2": -8.2, "asymmetry": 0.1, "isotope": "137Ba", "quadrupole_coupling_size_MHz": 46.8, "highest_NQR_line_MHz": 23.4}, "Ba2": {"Vzz_1e21_V_per_m2": 8.82, "asymmetry": 0.31, "isotope": "137Ba", "quadrupole_coupling_size_MHz": 50.3, "highest_NQR_line_MHz": 25.6}, "Sc": {"Vzz_1e21_V_per_m2": -1.52, "asymmetry": 0.77, "isotope": "45Sc", "quadrupole_coupling_size_MHz": 8.1, "highest_NQR_line_MHz": 1.63}, "Cl1": {"Vzz_1e21_V_per_m2": 3.73, "asymmetry": 0.38, "Vzz_axis": "towards a neighbouring Sc", "isotope": "35Cl", "quadrupole_coupling_size_MHz": 7.37, "highest_NQR_line_MHz": 3.77}, "Cl2": {"Vzz_1e21_V_per_m2": 3.24, "asymmetry": 0.22, "Vzz_axis": "towards a neighbouring Sc", "isotope": "35Cl", "quadrupole_coupling_size_MHz": 6.41, "highest_NQR_line_MHz": 3.23}, "Cl3": {"Vzz_1e21_V_per_m2": -3.46, "asymmetry": 0.69, "Vzz_axis": "at 83° to its shortest bond (to Ba)", "isotope": "35Cl", "quadrupole_coupling_size_MHz": 6.84, "highest_NQR_line_MHz": 3.68}, "Cl4": {"Vzz_1e21_V_per_m2": -3.17, "asymmetry": 0.74, "Vzz_axis": "at 89° to its shortest bond (to Sc)", "isotope": "35Cl", "quadrupole_coupling_size_MHz": 6.27, "highest_NQR_line_MHz": 3.41}, "Cl5": {"Vzz_1e21_V_per_m2": 4.63, "asymmetry": 0.83, "Vzz_axis": "towards a neighbouring Sc", "isotope": "35Cl", "quadrupole_coupling_size_MHz": 9.15, "highest_NQR_line_MHz": 5.08}, "Cl6": {"Vzz_1e21_V_per_m2": 2.79, "asymmetry": 0.9, "Vzz_axis": "at 13° to its shortest bond (to Sc)", "isotope": "35Cl", "quadrupole_coupling_size_MHz": 5.52, "highest_NQR_line_MHz": 3.11}, "Cl7": {"Vzz_1e21_V_per_m2": 4.46, "asymmetry": 0.04, "Vzz_axis": "at 12° to its shortest bond (to Sc)", "isotope": "35Cl", "quadrupole_coupling_size_MHz": 8.81, "highest_NQR_line_MHz": 4.41}}}, "ground_state": {"method": "r²SCAN+rVV10", "program": "dft", "energy_above_hull_meV_per_atom": 8, "magnetic_order": "none"}, "notes_on_the_results": {"notes": ["By Löwdin's projections, Cl1's p orbital along the axis of Vzz holds 1.78 electrons, and the two across it 1.84 each on average; Cl5's p orbital along the axis of Vzz holds 1.76 electrons, and the two across it 1.85 each on average; Cl7's p orbital along the axis of Vzz holds 1.78 electrons, and the two across it 1.85 each on average. These counts move charge from anions to cations, so they compare only between sites with like neighbours, and to about 0.03 electron. In our tests an imbalance of under 0.2 electron followed the gradient poorly.", "Where the asymmetry is near 1, Vzz's sign and axis say little."]}, "run_times": {"this_property": ["r²SCAN+rVV10 single point with electric field gradients (40 atoms, 54 k-points): 33 s on 16 vCPUs (AMD EPYC).", "r²SCAN+rVV10 single point (40 atoms, 54 k-points): 49 s on 16 vCPUs (AMD EPYC).", "Together these used 22 vCPU-minutes."]}}